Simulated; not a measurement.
{"step": "CH3CH2C* → CH3CHC* + H*", "face": "tetragonal MoSi₂(110)", "about": "Part of a network of reactions for the thermal atomic layer deposition of MoSi2 on itself. The slab was cut from the crystal at rev-vdW-DF2's lattice (a = 3.215, c = 7.867 Å), and is 6.8 Å thick, with its lowest 50% of atoms held and Mo and Si outermost. In rev-vdW-DF2 its surface energy is 8% above that of the lowest face that was tried, (112), at chemical potentials midway between those of the film's equilibria with its two neighbouring solids. In rev-vdW-DF2's tests of this slab with Cl, CO and an adatom, a finer k-mesh than the energies' moved an energy of adsorption by up to 0.005 eV (0.2%), a wider cell (where the site was the same) by 0.007 eV (0.3%), and more held layers by 0.04 eV (2.1%), where the percentages are of those energies' mean size. The film is taken to be this form of the crystal, though it may grow in another, or be amorphous.", "method": "Plane-wave PAW DFT in our DFT code. rev-vdW-DF2 made the structures and vibrations, from starts that learned potentials proposed, and r²SCAN+rVV10, optB88-vdW and RPBE are single points on those structures. optB88-vdW is close kin to rev-vdW-DF2, so their agreement shows little, and RPBE has no dispersion, so it binds large fragments too weakly. A star marks what is adsorbed. Each fragment is alone in its cell on a clean face, where a film that grows is crowded and rough. Energies are electronic, with no zero-point energy unless they say so. The slab is Mo28Si56, with its lowest 42 atoms held, in a cell of 1.25 nm² by 25 Å, with a dipole correction. Its k-mesh is 2×2 shifted for structures and 3×3 for energies, which are extrapolated from a Gaussian smearing of 0.2 eV. Each energy had a search for lower electronic states. rev-vdW-DF2's also tested for a magnet, and the other methods have spin only where it found one. Wavenumbers are with the slab held still, so by the reduced mass the stretch of a bond to one of its atoms is too low, by up to about half where that atom is much the lighter. Reactants and products are each at their lowest found, and apart, from runs that aren't among those timed here. Atoms count as bonded within 1.22 times the sum of their covalent radii plus 0.1 Å, and hollows of different stacking aren't told apart.", "search": "The learned potential PET-MAD began 18 scans and 40 guesses with the bonds half made, and refined the lowest, which it also tried at 24 other places. Another learned potential climbed from 32 copies of the lowest tops. DFT tried 2 of the lowest paths, and a lower one may exist. Moves between sites and conformers are taken to be faster than the step. One calculator jumped between all these structures, which is the likely cause of any warning on its trajectory's energy.", "known_errors": ["Against 15 barriers of small molecules on Ru, Rh, Ir and NiAl, derived from measurements (three are those of functionals that match molecular beams, one of them RPBE), the mean absolute error was 0.41 eV (46% of the mean size) in rev-vdW-DF2, 0.50 (55%) in r²SCAN+rVV10, 0.35 (39%) in optB88-vdW and 0.16 (18%) in RPBE. On average rev-vdW-DF2 put the 7 from the gas 0.56 eV (77%) too low, the 5 splittings on the surface 0.29 eV (31%) too low and the 3 recombinations 0.28 eV (22%) too high. In rev-vdW-DF2, 29 differences between them of over 0.2 eV (0.87 on average) were 58% off, and 86% had the right sign. So rev-vdW-DF2 missed our pass mark (0.2 eV and 25%, with differences under 50% off and 85% right in sign). RPBE met it. Trends between faces are barely tested. No measured case had a halogen, a precursor or a large ligand, or was on Mo or a silicide.", "A random 162 steps were searched again on PET-MAD alone, about three times as hard and from another seed. In rev-vdW-DF2 its top was over 0.1 eV lower (about 14% of a typical barrier) in 24, and that much higher in 11. Only 10 of the lower ones were converged saddles that lead to the products, and those were at most 0.5 eV lower.", "As a test of the program alone, VASP made r²SCAN+rVV10 single points on the same structures for 1099 steps of smaller fragments without spin. Its barriers differed from our DFT code's by a mean 0.004 eV (0.6% of their mean size), and by at most 0.03."], "outcome": "The top is a saddle that was converged on DFT's forces, with a negative curvature along its mode. DFT relaxations from its two sides gave the structures before and after it. Those could stop at 0.05 eV/Å, so either may be a shelf and no true minimum.", "top_above_the_reactants_eV": {"rev-vdW-DF2": 0.55, "r²SCAN+rVV10": 0.61, "optB88-vdW": 0.63, "RPBE": 0.73, "range": "0.18 eV, 29% of their mean size (0.08 eV without RPBE)"}, "reaction_energy_eV": {"rev-vdW-DF2": 0.33, "r²SCAN+rVV10": 0.41, "optB88-vdW": 0.35, "RPBE": 0.5, "range": "0.17 eV, 43% of their mean size (0.08 eV without RPBE)", "signs": "agree"}, "rates": {"about": "By transition-state theory, at kT/h over the highest in free energy of the top and the two sides, with no tunnelling, diffusion or count of equivalent paths. Where two fragments meet, a constant is per site, and is to be multiplied by both coverages. The adsorbate's atoms vibrate harmonically on a rigid slab, with imaginary modes and those under 50 cm⁻¹ raised to that, which understates the entropy of what is loosely bound.", "°C": [200, 300, 400], "forward": {"rev-vdW-DF2_zero_point_change_to_the_top_eV": -0.15, "rev-vdW-DF2_prefactor_over_the_top_at_300_°C_per_s": "1.7e+12", "log10_rate_constant_per_s": {"rev-vdW-DF2": [7.8, 8.7, 9.2], "r²SCAN+rVV10": [7.2, 8.1, 8.8], "optB88-vdW": [7.1, 8.0, 8.7], "RPBE": [6.0, 7.1, 7.9], "range": [1.8, 1.6, 1.3], "range_without_RPBE": [0.7, 0.7, 0.5]}}, "backward": {"rev-vdW-DF2_zero_point_change_to_the_top_eV": 0.02, "rev-vdW-DF2_prefactor_over_the_top_at_300_°C_per_s": "3.5e+12", "log10_rate_constant_per_s": {"rev-vdW-DF2": [9.9, 10.4, 10.7], "r²SCAN+rVV10": [10.2, 10.6, 10.9], "optB88-vdW": [9.4, 9.9, 10.3], "RPBE": [9.9, 10.4, 10.7], "range": [0.8, 0.7, 0.6], "range_without_RPBE": [0.8, 0.7, 0.6]}}}, "in_rev-vdW-DF2": {"apart": {"CH3CH2C*": "C to 2 Mo and 2 Si", "CH3CHC*": "C to 1 Mo and 2 Si; C to 1 Mo", "H*": "H to 1 Mo"}, "along_the_path": {"before": {"eV_against_the_top_on_the_structures_mesh": -0.55, "parting_C2–H3_Å": 1.1, "bonded": "C to 2 Mo and 2 Si"}, "top": {"eV_against_the_top_on_the_structures_mesh": 0.0, "parting_C2–H3_Å": 1.76, "bonded": "C to 1 Mo and 2 Si; C to 1 Mo; H to 1 Mo"}, "after": {"eV_against_the_top_on_the_structures_mesh": -0.15, "parting_C2–H3_Å": 2.49, "bonded": "C to 1 Mo and 2 Si; C to 1 Mo; H to 1 Mo and 1 Si"}}, "at_the_top": {"bonds_to_the_slab_Å": {"C1–Si(s)": [1.89, 1.89], "C1–Mo(s)": [2.27], "C2–Mo(s)": [2.45], "H3–Mo(s)": [1.77]}, "own_bonds_Å": {"C1–C2": 1.43, "C2–H4": 1.1, "C2–C5": 1.51, "C5–H6": 1.1, "C5–H7": 1.1, "C5–H8": 1.1}, "bader_charge_e": -1.68, "bader_charges_e": {"C1": -1.54, "C2": -0.06, "H3": -0.18, "H4": 0.03, "C5": 0.04, "H6": 0.01, "H7": 0.01, "H8": 0.01}, "work_function_eV": {"clean": 4.45, "with_it": 4.16}, "d_band_centre_of_the_bonded_atoms_when_clean_eV": -0.11, "largest_move_of_a_slab_atom_Å": 0.14, "wavenumbers_cm-1": "652i 104 130 213 277 290 416 451 549 652 913 964 1039 1080 1215 1350 1357 1426 1435 1739 2931 2973 2993 3017", "structure_Å": "C1 0.00 0.00 1.19; C2 0.13 0.96 2.23; H3 0.39 2.59 1.60; H4 -0.81 1.31 2.67; C5 1.29 0.94 3.20; H6 1.07 0.21 4.00; H7 2.22 0.62 2.71; H8 1.45 1.92 3.67; Si(s) 1.30 -0.69 0.01; Si(s) -1.44 -0.18 -0.02; Mo(s) 0.37 1.88 -0.03"}}, "run_times": ["a search for a fragment's poses with the learned potential PET-MAD (92 atoms): 961 s on 16 vCPUs (Intel Xeon).", "a search for a step's saddles with the learned potential PET-MAD (92 atoms): 1,223 s on 16 vCPUs (AMD EPYC).", "rev-vdW-DF2 search for a saddle and its ends in our DFT code, with the learned potential PET-MAD choosing the steps (92 atoms): 647 s on 16 vCPUs (AMD EPYC).", "rev-vdW-DF2 relaxation of a slab in our DFT code (84 atoms): 23 s on 16 vCPUs (AMD EPYC).", "rev-vdW-DF2 single point on a slab in our DFT code, with a search for lower electronic states, 3 runs (84 to 92 atoms): 23 to 365 s each on 16 vCPUs (AMD EPYC, Intel Xeon).", "r²SCAN+rVV10 single point on a slab in our DFT code, with a search for lower electronic states, 2 runs (84 to 92 atoms): 89 to 884 s each on 16 vCPUs (AMD EPYC, Intel Xeon).", "optB88-vdW single point on a slab in our DFT code, with a search for lower electronic states, 2 runs (84 to 92 atoms): 34 to 68 s each on 16 vCPUs (AMD EPYC, Intel Xeon).", "RPBE single point on a slab in our DFT code, with a search for lower electronic states, 2 runs (84 to 92 atoms): 37 to 64 s each on 16 vCPUs (AMD EPYC, Intel Xeon).", "searches for saddles and their ends with a learned potential, and not DFT (92 atoms): 30 s on one shared H100.", "rev-vdW-DF2 force constants of an adsorbate by finite differences in our DFT code, 2 runs (92 atoms): 249 to 711 s each on 16 vCPUs (AMD EPYC, Intel Xeon)."]}